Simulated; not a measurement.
{"formula": "RbSrVSe4", "space_group": "P2_1/m", "property": "electric field gradients and quadrupole couplings", "method": {"name": "r²SCAN+rVV10", "program": "dft", "known_error": "In our tests on 74 crystals, 83 quadrupole couplings of various elements lay typically 10% from the measured ones, and within 25% four times in five, though small ones can be far off."}, "notes": ["The gradients are for atoms at rest. Vzz is the tensor's principal value of largest size. A coupling is the size of eQVzz/h, for the isotope's tabulated quadrupole moment Q (Stone, IAEA, INDC(NDS)-0833, 2021). A site's number counts its element's sites in the structure's order.", "The remaining notes are on the crystal's structure and ground state.", "The gap in r²SCAN+rVV10 is typically 20 to 30% too narrow, by our tests."], "caution": "Some of these results are doubtful; see the notes after them.", "structure": {"cell": {"a": 6.818, "b": 6.969, "c": 9.398, "beta": 108.89}, "sites": [["Rb", "2e", 0.2076, 0.25, 0.4238], ["Sr", "2e", 0.2735, 0.25, 0.9589], ["V", "2e", 0.6933, 0.25, 0.8067], ["Se", "2e", 0.8766, 0.25, 0.056], ["Se", "2e", 0.8991, 0.25, 0.6599], ["Se", "4f", 0.477, 0.5071, 0.7558]], "relaxed_in": "r²SCAN+rVV10", "starting_structure": "a calculated one from the Alexandria database"}, "values": {"sites": {"Rb": {"Vzz_1e21_V_per_m2": 1.56, "asymmetry": 0.02, "isotope": "87Rb", "quadrupole_coupling_size_MHz": 5.03, "highest_NQR_line_MHz": 2.51}, "Sr": {"Vzz_1e21_V_per_m2": 3.75, "asymmetry": 0.71, "isotope": "87Sr", "quadrupole_coupling_size_MHz": 27.6, "highest_NQR_line_MHz": 4.41}, "V": {"Vzz_1e21_V_per_m2": -1.39, "asymmetry": 0.53, "Vzz_axis": "at 23° to its shortest bond (to Se)", "isotope": "51V", "quadrupole_coupling_size_MHz": 1.75, "highest_NQR_line_MHz": 0.363}, "Se1": {"Vzz_1e21_V_per_m2": 1.63, "asymmetry": 0.92}, "Se2": {"Vzz_1e21_V_per_m2": 2.56, "asymmetry": 0.73}, "Se3": {"Vzz_1e21_V_per_m2": 3.26, "asymmetry": 0.63}}}, "ground_state": {"method": "r²SCAN+rVV10", "program": "dft", "energy_above_hull_meV_per_atom": 0, "magnetic_order": "none"}, "notes_on_the_results": {"notes": ["By Löwdin's projections, V's d orbitals hold 3.76 electrons, and dxy + dx²−y² − (dxz + dyz)/2 − dz² is −0.05, with z along the axis of Vzz. These counts move charge from anions to cations, so they compare only between sites with like neighbours, and to about 0.03 electron. A positive imbalance makes Vzz more positive, but uneven p orbitals, which aren't counted, often outweigh it.", "Where the asymmetry is near 1, Vzz's sign and axis say little."]}, "run_times": {"this_property": ["r²SCAN+rVV10 single point with electric field gradients (14 atoms, 96 k-points): 18 s on 16 vCPUs (Intel Xeon).", "r²SCAN+rVV10 single point (14 atoms, 96 k-points): 22 s on 16 vCPUs (Intel Xeon).", "Together these used 11 vCPU-minutes."]}}